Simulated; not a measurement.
{"formula": "Y5GaS5", "space_group": "C2/m", "property": "Bader charges", "method": {"name": "r²SCAN, with Bader's analysis of the density", "program": "our DFT code", "known_error": "In our tests on over 100 crystals, our DFT code's and VASP's mean charges of an element differed by 0.01 e in the median, and by about 0.3 e at most, in perchlorates, where our DFT code's match a calculation with all the electrons."}, "notes": ["Sites are numbered by element in the order of the structure's list, and are given only where an element's atoms differ by 0.05 e or more.", "A Bader charge is not an oxidation state: in a salt it's usually smaller, and in an alloy it also counts how the atoms share the space.", "Our own script averages the atoms' charges, and gives any maximum of the density on a bond between two like atoms of a non-metal or metalloid to those atoms.", "Electrons between the atoms, as in an electride, count as an atom's unless the density has a maximum there."], "values": {"mean_charges_e": {"Y": 1.86, "Ga": -2.03, "S": -1.45}, "charges_of_unlike_sites_e": {"Y1": 1.75, "Y2": 1.87, "Y3": 1.89, "S1": -1.4, "S2": -1.46, "S3": -1.46}, "mean_basin_volumes_Å3": {"Y": 15.3, "Ga": 32.6, "S": 31.2}}, "structure": {"cell": {"a": 12.636, "b": 5.586, "c": 7.952, "beta": 108.47}, "sites": [["Y", "2a", 0, 0, 0], ["Y", "4i", 0.3349, 0, 0.6631], ["Y", "4i", 0.3397, 0, 0.1756], ["Ga", "2b", 0, 0.5, 0], ["S", "2d", 0, 0.5, 0.5], ["S", "4i", 0.1747, 0, 0.3328], ["S", "4i", 0.1737, 0, 0.8429]], "relaxed_in": "r²SCAN", "starting_structure": "a calculated one from the Alexandria database"}, "ground_state": {"method": "r²SCAN", "program": "our DFT code", "energy_above_hull_meV_per_atom": 66, "magnetic_order": "none"}, "run_times": {"this_property": ["Our DFT code, r²SCAN single point with Bader charges (11 atoms, 405 k-points): 19 s on 16 vCPUs (Intel Xeon)."]}}